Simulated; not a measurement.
{"series": "the step X• + H₂O → X–OH + H (X is the site's own atom), at the dangling bonds in a stack of SiO₂ on Si(110)", "what_changes": "the site", "about": "These values are gathered from the members' own records, and the series may have further members that aren't given here. A pair of members is compared in the methods that have both. The methods disagree on it if two put it in opposite orders, each by more than any stated margin, and it's otherwise too close to tell if one is within that margin. Signs are counted likewise. A percentage is null where the mean size is within the margin. Agreement between methods doesn't show that they're right.", "quantities": [{"quantity": "the barrier from the start, in eV", "methods_and_checks": ["Plane-wave PAW DFT, with waves that fade out about a cutoff of 510 eV and end at 561, the one k-point (¼, ¼, ¼) and 0.01 eV of Gaussian smearing. A learned potential proposed each route, and r²SCAN and HSE06 each relaxed its ends and its elastic band, unless a member's note says otherwise. The other hybrids are single points on HSE06's path, and the other functionals on r²SCAN's. Each member has its own lowest route, so the partner atoms can differ, as well as what the series changes. A route has a start and an end. Each is this route's own local minimum, with the reactants or the products side by side, and their lowest form can lie well under it. A site alone was relaxed once from the clean stack's structure, with no search for lower forms. Against 10 measured activation energies of H₂'s reaction with dangling bonds and of the H's loss, with zero-point terms, HSE06 was 0.35 eV off on average (16% of their size). That missed our marks, but beat predicting no change between like cases. The others' mean misses were: HISS 0.36 eV (17%), r²SCAN 0.39 eV (18%). At the Si and Ge of a channel, its barriers counted from H₂ in the gas were on average 0.33 eV too low (21%), and its energies to free an H atom 0.48 eV too high (18%). Some of the measured barriers count from H₂ dissolved in the oxide, which could move that first error by 0.1 eV (6%) either way. Those are all in Si, SiGe, SiC or SiO₂, and no other material's, passivant's or step's energy was checked."], "members": [{"member": "a dangling bond on Si, backed by three O, at H127, 4.3 Å into the amorphous SiO₂ from interface 2, Si(110) under SiO₂", "note": "In HSE06 and r²SCAN the program warned that an end may lie above its minimum, which would make the barrier from it too low. In HSE06 the path from the end has to climb at least 1.43 eV out of a well past the top, which is more than its barrier. So no rate is given that way. In HSE06 the path passes a well of at least 1.43 eV, so it is more than one step, and only one of its tops was climbed. In HSE06 the path dips at least 1.30 eV under its start on that side of the top, so the barrier from that dip is higher. In r²SCAN the path from the start has to climb at least 1.03 eV out of a well past the top, which is more than its barrier. So no rate is given that way. In r²SCAN the path passes a well of at least 1.03 eV, so it is more than one step, and only one of its tops was climbed. In r²SCAN the path dips at least 0.76 eV under its end on that side of the top, so the barrier from that dip is higher. An H lies between its bonds at only one of HSE06's and r²SCAN's tops. So r²SCAN's zero-point terms may not suit the hybrids' barriers, and neither the hybrids' rates nor an isotope ratio is given.", "HSE06": 0.24, "HISS": 0.34, "LC-ωPBE": 0.38, "r²SCAN": 0.14, "r²SCAN+rVV10": 0.13, "RPBE": 0.04}, {"member": "a dangling bond on Si, backed by two O and one Si, at H123, 1.4 Å into the amorphous SiO₂ from interface 1, Si(110) under SiO₂", "note": "In HSE06 and r²SCAN the H that is given off ends bonded to Si113, and not as a free atom. In HSE06 and r²SCAN the program warned that an end may lie above its minimum, which would make the barrier from it too low. In HSE06 the path passes a well of at least 0.47 eV, so it is more than one step, and only one of its tops was climbed. In HSE06 the path dips at least 0.41 eV under its start on that side of the top, so the barrier from that dip is higher. In r²SCAN the path passes a well of at least 0.43 eV, so it is more than one step, and only one of its tops was climbed. In r²SCAN the path dips at least 0.34 eV under its start on that side of the top, so the barrier from that dip is higher.", "HSE06": 0.53, "HISS": 0.64, "LC-ωPBE": 0.63, "r²SCAN": 0.44, "r²SCAN+rVV10": 0.44, "RPBE": 0.5}], "agreement": {"margin": 0.05, "all methods": {"on_each_member's_sign": {"agree": 1, "disagree": 0, "too_close_to_tell": 1}, "on_each_pair's_order": {"agree": 1, "disagree": 0}}, "HISS against HSE06": {"on_each_member's_sign": {"agree": 2, "disagree": 0}, "on_each_pair's_order": {"agree": 1, "disagree": 0}, "mean_difference": 0.105, "mean_absolute_difference_as_percent_of_the_mean_size": 27.3, "mean_absolute_difference_in_changes_between_members_as_percent_of_their_mean_size": 3.4}, "LC-ωPBE against HSE06": {"on_each_member's_sign": {"agree": 2, "disagree": 0}, "on_each_pair's_order": {"agree": 1, "disagree": 0}, "mean_difference": 0.12, "mean_absolute_difference_as_percent_of_the_mean_size": 31.2, "mean_absolute_difference_in_changes_between_members_as_percent_of_their_mean_size": 13.8}, "r²SCAN against HSE06": {"on_each_member's_sign": {"agree": 2, "disagree": 0}, "on_each_pair's_order": {"agree": 1, "disagree": 0}, "mean_difference": -0.095, "mean_absolute_difference_as_percent_of_the_mean_size": 24.7, "mean_absolute_difference_in_changes_between_members_as_percent_of_their_mean_size": 3.4}, "r²SCAN+rVV10 against HSE06": {"on_each_member's_sign": {"agree": 2, "disagree": 0}, "on_each_pair's_order": {"agree": 1, "disagree": 0}, "mean_difference": -0.1, "mean_absolute_difference_as_percent_of_the_mean_size": 26.0, "mean_absolute_difference_in_changes_between_members_as_percent_of_their_mean_size": 6.9}, "RPBE against HSE06": {"on_each_member's_sign": {"agree": 1, "disagree": 0, "too_close_to_tell": 1}, "on_each_pair's_order": {"agree": 1, "disagree": 0}, "mean_difference": -0.115, "mean_absolute_difference_as_percent_of_the_mean_size": 29.9, "mean_absolute_difference_in_changes_between_members_as_percent_of_their_mean_size": 58.6}}}, {"quantity": "the reverse barrier, in eV", "methods_and_checks": ["Plane-wave PAW DFT, with waves that fade out about a cutoff of 510 eV and end at 561, the one k-point (¼, ¼, ¼) and 0.01 eV of Gaussian smearing. A learned potential proposed each route, and r²SCAN and HSE06 each relaxed its ends and its elastic band, unless a member's note says otherwise. The other hybrids are single points on HSE06's path, and the other functionals on r²SCAN's. Each member has its own lowest route, so the partner atoms can differ, as well as what the series changes. A route has a start and an end. Each is this route's own local minimum, with the reactants or the products side by side, and their lowest form can lie well under it. A site alone was relaxed once from the clean stack's structure, with no search for lower forms. Against 10 measured activation energies of H₂'s reaction with dangling bonds and of the H's loss, with zero-point terms, HSE06 was 0.35 eV off on average (16% of their size). That missed our marks, but beat predicting no change between like cases. The others' mean misses were: HISS 0.36 eV (17%), r²SCAN 0.39 eV (18%). At the Si and Ge of a channel, its barriers counted from H₂ in the gas were on average 0.33 eV too low (21%), and its energies to free an H atom 0.48 eV too high (18%). Some of the measured barriers count from H₂ dissolved in the oxide, which could move that first error by 0.1 eV (6%) either way. Those are all in Si, SiGe, SiC or SiO₂, and no other material's, passivant's or step's energy was checked."], "members": [{"member": "a dangling bond on Si, backed by three O, at H127, 4.3 Å into the amorphous SiO₂ from interface 2, Si(110) under SiO₂", "note": "In HSE06 and r²SCAN the program warned that an end may lie above its minimum, which would make the barrier from it too low. In HSE06 the path from the end has to climb at least 1.43 eV out of a well past the top, which is more than its barrier. So no rate is given that way. In HSE06 the path passes a well of at least 1.43 eV, so it is more than one step, and only one of its tops was climbed. In HSE06 the path dips at least 1.30 eV under its start on that side of the top, so the barrier from that dip is higher. In r²SCAN the path from the start has to climb at least 1.03 eV out of a well past the top, which is more than its barrier. So no rate is given that way. In r²SCAN the path passes a well of at least 1.03 eV, so it is more than one step, and only one of its tops was climbed. In r²SCAN the path dips at least 0.76 eV under its end on that side of the top, so the barrier from that dip is higher. An H lies between its bonds at only one of HSE06's and r²SCAN's tops. So r²SCAN's zero-point terms may not suit the hybrids' barriers, and neither the hybrids' rates nor an isotope ratio is given.", "HSE06": 0.67, "HISS": 0.89, "LC-ωPBE": 0.9, "r²SCAN": 0.61, "r²SCAN+rVV10": 0.58, "RPBE": 0.28}, {"member": "a dangling bond on Si, backed by three Si (a centre of the Pb family), at H121, 0.9 Å into the Si from interface 1, Si(110) under SiO₂", "note": "In HSE06 and r²SCAN the step between the relaxed ends differs from its name, as Si110–O232 is bonded at both ends. In HSE06 and r²SCAN the H that is given off ends bonded to Si112, and not as a free atom.", "HSE06": 0.96, "HISS": 1.1, "LC-ωPBE": 1.15, "r²SCAN": 0.97, "r²SCAN+rVV10": 0.96, "RPBE": 0.88}, {"member": "a dangling bond on Si, backed by three Si (a centre of the Pb family), at H124, 0.7 Å into the Si from interface 2, Si(110) under SiO₂", "note": "In HSE06 and r²SCAN the step between the relaxed ends differs from its name, as Si8–O232 is bonded at both ends. In HSE06 and r²SCAN the H that is given off ends bonded to Si19, and not as a free atom. In r²SCAN another route's end, with the products placed otherwise, lies 0.13 eV under this one's, so the barrier from there is that much higher.", "HSE06": 0.56, "HISS": 0.63, "LC-ωPBE": 0.57, "r²SCAN": 0.59, "r²SCAN+rVV10": 0.57, "RPBE": 0.51}, {"member": "a dangling bond on Si, backed by two O and one Si, at H123, 1.4 Å into the amorphous SiO₂ from interface 1, Si(110) under SiO₂", "note": "In HSE06 and r²SCAN the H that is given off ends bonded to Si113, and not as a free atom. In HSE06 and r²SCAN the program warned that an end may lie above its minimum, which would make the barrier from it too low. In HSE06 the path passes a well of at least 0.47 eV, so it is more than one step, and only one of its tops was climbed. In HSE06 the path dips at least 0.41 eV under its start on that side of the top, so the barrier from that dip is higher. In r²SCAN the path passes a well of at least 0.43 eV, so it is more than one step, and only one of its tops was climbed. In r²SCAN the path dips at least 0.34 eV under its start on that side of the top, so the barrier from that dip is higher.", "HSE06": 1.06, "HISS": 1.16, "LC-ωPBE": 1.13, "r²SCAN": 1.07, "r²SCAN+rVV10": 1.05, "RPBE": 0.97}], "agreement": {"margin": 0.05, "all methods": {"on_each_member's_sign": {"agree": 4, "disagree": 0}, "on_each_pair's_order": {"agree": 4, "disagree": 1, "too_close_to_tell": 1}}, "HISS against HSE06": {"on_each_member's_sign": {"agree": 4, "disagree": 0}, "on_each_pair's_order": {"agree": 6, "disagree": 0}, "mean_difference": 0.132, "mean_absolute_difference_as_percent_of_the_mean_size": 16.3, "mean_absolute_difference_in_changes_between_members_as_percent_of_their_mean_size": 27.4}, "LC-ωPBE against HSE06": {"on_each_member's_sign": {"agree": 4, "disagree": 0}, "on_each_pair's_order": {"agree": 5, "disagree": 0, "too_close_to_tell": 1}, "mean_difference": 0.125, "mean_absolute_difference_as_percent_of_the_mean_size": 15.4, "mean_absolute_difference_in_changes_between_members_as_percent_of_their_mean_size": 43.6}, "r²SCAN against HSE06": {"on_each_member's_sign": {"agree": 4, "disagree": 0}, "on_each_pair's_order": {"agree": 5, "disagree": 0, "too_close_to_tell": 1}, "mean_difference": -0.0025, "mean_absolute_difference_as_percent_of_the_mean_size": 3.4, "mean_absolute_difference_in_changes_between_members_as_percent_of_their_mean_size": 15.1}, "r²SCAN+rVV10 against HSE06": {"on_each_member's_sign": {"agree": 4, "disagree": 0}, "on_each_pair's_order": {"agree": 5, "disagree": 0, "too_close_to_tell": 1}, "mean_difference": -0.0225, "mean_absolute_difference_as_percent_of_the_mean_size": 3.4, "mean_absolute_difference_in_changes_between_members_as_percent_of_their_mean_size": 17.3}, "RPBE against HSE06": {"on_each_member's_sign": {"agree": 4, "disagree": 0}, "on_each_pair's_order": {"agree": 5, "disagree": 1}, "mean_difference": -0.153, "mean_absolute_difference_as_percent_of_the_mean_size": 18.8, "mean_absolute_difference_in_changes_between_members_as_percent_of_their_mean_size": 57.5}}}, {"quantity": "the reaction energy, in eV", "methods_and_checks": ["Plane-wave PAW DFT, with waves that fade out about a cutoff of 510 eV and end at 561, the one k-point (¼, ¼, ¼) and 0.01 eV of Gaussian smearing. A learned potential proposed each route, and r²SCAN and HSE06 each relaxed its ends and its elastic band, unless a member's note says otherwise. The other hybrids are single points on HSE06's path, and the other functionals on r²SCAN's. Each member has its own lowest route, so the partner atoms can differ, as well as what the series changes. A route has a start and an end. Each is this route's own local minimum, with the reactants or the products side by side, and their lowest form can lie well under it. A site alone was relaxed once from the clean stack's structure, with no search for lower forms. Against 10 measured activation energies of H₂'s reaction with dangling bonds and of the H's loss, with zero-point terms, HSE06 was 0.35 eV off on average (16% of their size). That missed our marks, but beat predicting no change between like cases. The others' mean misses were: HISS 0.36 eV (17%), r²SCAN 0.39 eV (18%). At the Si and Ge of a channel, its barriers counted from H₂ in the gas were on average 0.33 eV too low (21%), and its energies to free an H atom 0.48 eV too high (18%). Some of the measured barriers count from H₂ dissolved in the oxide, which could move that first error by 0.1 eV (6%) either way. Those are all in Si, SiGe, SiC or SiO₂, and no other material's, passivant's or step's energy was checked."], "members": [{"member": "a dangling bond on Si, backed by three O, at H127, 4.3 Å into the amorphous SiO₂ from interface 2, Si(110) under SiO₂", "note": "In HSE06 and r²SCAN the program warned that an end may lie above its minimum, which would make the barrier from it too low. In HSE06 the path from the end has to climb at least 1.43 eV out of a well past the top, which is more than its barrier. So no rate is given that way. In HSE06 the path passes a well of at least 1.43 eV, so it is more than one step, and only one of its tops was climbed. In HSE06 the path dips at least 1.30 eV under its start on that side of the top, so the barrier from that dip is higher. In r²SCAN the path from the start has to climb at least 1.03 eV out of a well past the top, which is more than its barrier. So no rate is given that way. In r²SCAN the path passes a well of at least 1.03 eV, so it is more than one step, and only one of its tops was climbed. In r²SCAN the path dips at least 0.76 eV under its end on that side of the top, so the barrier from that dip is higher. An H lies between its bonds at only one of HSE06's and r²SCAN's tops. So r²SCAN's zero-point terms may not suit the hybrids' barriers, and neither the hybrids' rates nor an isotope ratio is given.", "HSE06": -0.43, "HISS": -0.55, "LC-ωPBE": -0.52, "r²SCAN": -0.47, "r²SCAN+rVV10": -0.45, "RPBE": -0.24}, {"member": "a dangling bond on Si, backed by two O and one Si, at H123, 1.4 Å into the amorphous SiO₂ from interface 1, Si(110) under SiO₂", "note": "In HSE06 and r²SCAN the H that is given off ends bonded to Si113, and not as a free atom. In HSE06 and r²SCAN the program warned that an end may lie above its minimum, which would make the barrier from it too low. In HSE06 the path passes a well of at least 0.47 eV, so it is more than one step, and only one of its tops was climbed. In HSE06 the path dips at least 0.41 eV under its start on that side of the top, so the barrier from that dip is higher. In r²SCAN the path passes a well of at least 0.43 eV, so it is more than one step, and only one of its tops was climbed. In r²SCAN the path dips at least 0.34 eV under its start on that side of the top, so the barrier from that dip is higher.", "HSE06": -0.53, "HISS": -0.52, "LC-ωPBE": -0.5, "r²SCAN": -0.62, "r²SCAN+rVV10": -0.61, "RPBE": -0.47}], "agreement": {"margin": 0.05, "all methods": {"on_each_member's_sign": {"agree": 2, "disagree": 0}, "on_each_pair's_order": {"agree": 0, "disagree": 0, "too_close_to_tell": 1}}, "HISS against HSE06": {"on_each_member's_sign": {"agree": 2, "disagree": 0}, "on_each_pair's_order": {"agree": 0, "disagree": 0, "too_close_to_tell": 1}, "mean_difference": -0.055, "mean_absolute_difference_as_percent_of_the_mean_size": 13.5, "mean_absolute_difference_in_changes_between_members_as_percent_of_their_mean_size": 130.0}, "LC-ωPBE against HSE06": {"on_each_member's_sign": {"agree": 2, "disagree": 0}, "on_each_pair's_order": {"agree": 0, "disagree": 0, "too_close_to_tell": 1}, "mean_difference": -0.03, "mean_absolute_difference_as_percent_of_the_mean_size": 12.5, "mean_absolute_difference_in_changes_between_members_as_percent_of_their_mean_size": 120.0}, "r²SCAN against HSE06": {"on_each_member's_sign": {"agree": 2, "disagree": 0}, "on_each_pair's_order": {"agree": 1, "disagree": 0}, "mean_difference": -0.065, "mean_absolute_difference_as_percent_of_the_mean_size": 13.5, "mean_absolute_difference_in_changes_between_members_as_percent_of_their_mean_size": 50.0}, "r²SCAN+rVV10 against HSE06": {"on_each_member's_sign": {"agree": 2, "disagree": 0}, "on_each_pair's_order": {"agree": 1, "disagree": 0}, "mean_difference": -0.05, "mean_absolute_difference_as_percent_of_the_mean_size": 10.4, "mean_absolute_difference_in_changes_between_members_as_percent_of_their_mean_size": 60.0}, "RPBE against HSE06": {"on_each_member's_sign": {"agree": 2, "disagree": 0}, "on_each_pair's_order": {"agree": 1, "disagree": 0}, "mean_difference": 0.125, "mean_absolute_difference_as_percent_of_the_mean_size": 26.0, "mean_absolute_difference_in_changes_between_members_as_percent_of_their_mean_size": 130.0}}}, {"quantity": "the top's height over the separated reactants, with the site neutral, any molecule in the gas and any carrier at the band edge of Si, in eV", "methods_and_checks": ["Plane-wave PAW DFT, with waves that fade out about a cutoff of 510 eV and end at 561, the one k-point (¼, ¼, ¼) and 0.01 eV of Gaussian smearing. A learned potential proposed each route, and r²SCAN and HSE06 each relaxed its ends and its elastic band, unless a member's note says otherwise. The other hybrids are single points on HSE06's path, and the other functionals on r²SCAN's. Each member has its own lowest route, so the partner atoms can differ, as well as what the series changes. A route has a start and an end. Each is this route's own local minimum, with the reactants or the products side by side, and their lowest form can lie well under it. A site alone was relaxed once from the clean stack's structure, with no search for lower forms. Against 10 measured activation energies of H₂'s reaction with dangling bonds and of the H's loss, with zero-point terms, HSE06 was 0.35 eV off on average (16% of their size). That missed our marks, but beat predicting no change between like cases. The others' mean misses were: HISS 0.36 eV (17%), r²SCAN 0.39 eV (18%). At the Si and Ge of a channel, its barriers counted from H₂ in the gas were on average 0.33 eV too low (21%), and its energies to free an H atom 0.48 eV too high (18%). Some of the measured barriers count from H₂ dissolved in the oxide, which could move that first error by 0.1 eV (6%) either way. Those are all in Si, SiGe, SiC or SiO₂, and no other material's, passivant's or step's energy was checked."], "members": [{"member": "a dangling bond on Si, backed by three O, at H127, 4.3 Å into the amorphous SiO₂ from interface 2, Si(110) under SiO₂", "note": "In HSE06 and r²SCAN the program warned that an end may lie above its minimum, which would make the barrier from it too low. In HSE06 the path from the end has to climb at least 1.43 eV out of a well past the top, which is more than its barrier. So no rate is given that way. In HSE06 the path passes a well of at least 1.43 eV, so it is more than one step, and only one of its tops was climbed. In HSE06 the path dips at least 1.30 eV under its start on that side of the top, so the barrier from that dip is higher. In r²SCAN the path from the start has to climb at least 1.03 eV out of a well past the top, which is more than its barrier. So no rate is given that way. In r²SCAN the path passes a well of at least 1.03 eV, so it is more than one step, and only one of its tops was climbed. In r²SCAN the path dips at least 0.76 eV under its end on that side of the top, so the barrier from that dip is higher. An H lies between its bonds at only one of HSE06's and r²SCAN's tops. So r²SCAN's zero-point terms may not suit the hybrids' barriers, and neither the hybrids' rates nor an isotope ratio is given.", "HSE06": 0.35, "HISS": 0.38, "LC-ωPBE": 0.48, "r²SCAN": 0.01, "r²SCAN+rVV10": -0.2, "RPBE": 0.61}, {"member": "a dangling bond on Si, backed by three Si (a centre of the Pb family), at H121, 0.9 Å into the Si from interface 1, Si(110) under SiO₂", "note": "In HSE06 and r²SCAN the step between the relaxed ends differs from its name, as Si110–O232 is bonded at both ends. In HSE06 and r²SCAN the H that is given off ends bonded to Si112, and not as a free atom.", "HSE06": 0.95, "HISS": 1.05, "LC-ωPBE": 1.09, "r²SCAN": 0.68, "r²SCAN+rVV10": 0.48, "RPBE": 1.22}, {"member": "a dangling bond on Si, backed by three Si (a centre of the Pb family), at H124, 0.7 Å into the Si from interface 2, Si(110) under SiO₂", "note": "In HSE06 and r²SCAN the step between the relaxed ends differs from its name, as Si8–O232 is bonded at both ends. In HSE06 and r²SCAN the H that is given off ends bonded to Si19, and not as a free atom. In r²SCAN another route's end, with the products placed otherwise, lies 0.13 eV under this one's, so the barrier from there is that much higher.", "HSE06": 1.33, "HISS": 1.38, "LC-ωPBE": 1.4, "r²SCAN": 1.06, "r²SCAN+rVV10": 0.85, "RPBE": 1.72}, {"member": "a dangling bond on Si, backed by two O and one Si, at H123, 1.4 Å into the amorphous SiO₂ from interface 1, Si(110) under SiO₂", "note": "In HSE06 and r²SCAN the H that is given off ends bonded to Si113, and not as a free atom. In HSE06 and r²SCAN the program warned that an end may lie above its minimum, which would make the barrier from it too low. In HSE06 the path passes a well of at least 0.47 eV, so it is more than one step, and only one of its tops was climbed. In HSE06 the path dips at least 0.41 eV under its start on that side of the top, so the barrier from that dip is higher. In r²SCAN the path passes a well of at least 0.43 eV, so it is more than one step, and only one of its tops was climbed. In r²SCAN the path dips at least 0.34 eV under its start on that side of the top, so the barrier from that dip is higher.", "HSE06": 0.43, "HISS": 0.48, "LC-ωPBE": 0.57, "r²SCAN": 0.14, "r²SCAN+rVV10": -0.05, "RPBE": 0.85}], "agreement": {"margin": 0.05, "all methods": {"on_each_member's_sign": {"agree": 2, "disagree": 1, "too_close_to_tell": 1}, "on_each_pair's_order": {"agree": 6, "disagree": 0}}, "HISS against HSE06": {"on_each_member's_sign": {"agree": 4, "disagree": 0}, "on_each_pair's_order": {"agree": 6, "disagree": 0}, "mean_difference": 0.0575, "mean_absolute_difference_as_percent_of_the_mean_size": 7.5, "mean_absolute_difference_in_changes_between_members_as_percent_of_their_mean_size": 6.1}, "LC-ωPBE against HSE06": {"on_each_member's_sign": {"agree": 4, "disagree": 0}, "on_each_pair's_order": {"agree": 6, "disagree": 0}, "mean_difference": 0.12, "mean_absolute_difference_as_percent_of_the_mean_size": 15.7, "mean_absolute_difference_in_changes_between_members_as_percent_of_their_mean_size": 6.4}, "r²SCAN against HSE06": {"on_each_member's_sign": {"agree": 3, "disagree": 0, "too_close_to_tell": 1}, "on_each_pair's_order": {"agree": 6, "disagree": 0}, "mean_difference": -0.292, "mean_absolute_difference_as_percent_of_the_mean_size": 38.2, "mean_absolute_difference_in_changes_between_members_as_percent_of_their_mean_size": 6.6}, "r²SCAN+rVV10 against HSE06": {"on_each_member's_sign": {"agree": 2, "disagree": 1, "too_close_to_tell": 1}, "on_each_pair's_order": {"agree": 6, "disagree": 0}, "mean_difference": -0.495, "mean_absolute_difference_as_percent_of_the_mean_size": 64.7, "mean_absolute_difference_in_changes_between_members_as_percent_of_their_mean_size": 6.9}, "RPBE against HSE06": {"on_each_member's_sign": {"agree": 4, "disagree": 0}, "on_each_pair's_order": {"agree": 6, "disagree": 0}, "mean_difference": 0.335, "mean_absolute_difference_as_percent_of_the_mean_size": 43.8, "mean_absolute_difference_in_changes_between_members_as_percent_of_their_mean_size": 17.3}}}]}